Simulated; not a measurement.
{"formula": "Y8Sn3SbTe4", "space_group": "R-3m", "property": "relaxed structure and formation energy", "method": {"name": "r²SCAN+rVV10", "program": "dft"}, "notes": ["A learned potential took the relaxation's first steps, and DFT finished it. No distortion of lower symmetry was looked for, except any that an order of spins or orbitals brings, so the crystal may be unstable against one.", "The values with spin–orbit coupling rest on a further run, with no atom moved. All the others leave it out.", "The hull is built from a list of measured and predicted phases of these elements, in the same method. Most of those were relaxed by a learned potential and then loosely by DFT, which in a few left the potential's cell as it was.", "In our tests the cohesive energies of 22 transition metals missed by 0.4 eV per atom on average, and a compound carries its elements' errors in proportion.", "The states at the Fermi level are averaged over about 0.1 eV.", "A label such as Y1 counts that element's sites, in the structure's order.", "Our list of phases has no other structure of this formula, so none was compared."], "structure": {"cell": {"a": 8.756, "c": 21.499}, "sites": [["Y", "6c", 0, 0, 0.2452], ["Y", "18h", 0.1651, 0.8349, 0.0883], ["Sn", "9d", 0.5, 0, 0.5], ["Sb", "3b", 0, 0, 0.5], ["Te", "3a", 0, 0, 0], ["Te", "9e", 0.5, 0, 0]], "relaxed_in": "r²SCAN+rVV10", "before_relaxation": {"source": "a calculated one from the Alexandria database", "space_group": "R-3m", "cell": {"a": 8.794, "c": 21.586}, "sites": [["Y", "6c", 0, 0, 0.2457], ["Y", "18h", 0.1652, 0.8348, 0.0879], ["Sn", "9d", 0.5, 0, 0.5], ["Sb", "3b", 0, 0, 0.5], ["Te", "3a", 0, 0, 0], ["Te", "9e", 0.5, 0, 0]]}}, "values": {"formation_energy_eV_per_atom": -1.364, "energy_above_hull_meV_per_atom": 0, "cohesive_energy_eV_per_atom": 4.99, "band_gap_eV": 0.0, "states_at_fermi_level_per_eV_per_atom": 0.19, "unenhanced_sommerfeld_coefficient_mJ_per_K2_per_mol_of_atoms": 0.44, "density_g_per_cm3": 5.93, "volume_Å3_per_atom": 29.74, "magnetic_order": "none", "formation_energy_with_spin_orbit_eV_per_atom": -1.362, "band_gap_with_spin_orbit_eV": 0.0, "states_at_fermi_level_with_spin_orbit_per_eV_per_atom": 0.2, "dimensions_of_bonding": 3, "is_polar": false, "nearest_neighbours_Å": {"Y–Sn": 3.03, "Y–Sb": 3.06, "Y–Te": 3.14}, "neighbours": {"Y1": "3 Sn at 3.04 Å and 3 Te at 3.16 Å", "Y2": "2 Sn at 3.03 Å, 1 Sb at 3.06 Å and 3 Te (1 at 3.14 and 2 at 3.17 Å)", "Sn": "6 Y (4 at 3.03 and 2 at 3.04 Å) [octahedron]", "Sb": "6 Y at 3.06 Å [octahedron]", "Te1": "6 Y at 3.14 Å [TeY₆ octahedron]", "Te2": "6 Y (2 at 3.16 and 4 at 3.17 Å) [TeY₆ octahedron]"}, "lowest_mixture_of_other_formulas": [{"formula": "Y6Sn2SbTe3", "space_group": "C2/m", "share_of_atoms": 0.75, "formation_energy_eV_per_atom": -1.385, "structure_is_from": "Alexandria"}, {"formula": "Y2SnTe", "space_group": "I4_1/amd", "share_of_atoms": 0.25, "formation_energy_eV_per_atom": -1.3, "structure_is_from": "Alexandria"}], "energy_above_that_mixture_meV_per_atom": 0}, "notes_on_the_results": {"notes": ["Through its 3 Te, each Y shares edges with 3 Y, and corners with 9 Y (Y–Te–Y 87 to 180°). That count leaves out Sn and Sb.", "The formation energy is relative to hcp Y (ferromagnetic in r²SCAN+rVV10, unlike the real metal; the moments lower that metal by about 40 meV per Y atom), grey Sn, rhombohedral Sb and trigonal Te.", "The relaxed crystal is itself among the listed phases, one from Alexandria.", "No lower state came from starting with parallel spins."], "on_the_method": {"known_error": "On compounds with a large volume per atom in our tests, it missed measured formation enthalpies by 0.06 eV per atom and volumes by 1.7% on average. Its competing phases and elements may have used any of our builds. Put on one zero, their energies agreed within 0.13 meV per atom in nine of ten, but about one magnetic run in fifty ended in another state."}}, "run_times": {"relaxation_and_ground_state": ["The learned potential PET-MAD, first guess at the structure, which DFT may not use (16 atoms): 11 s on 4 vCPUs (AMD EPYC).", "r²SCAN+rVV10 single point, 2 runs (16 atoms): 13 s (4×4×4 k-mesh, light settings) and 26 s (3×3×3 k-mesh, spin-polarised) on 4 vCPUs (AMD EPYC).", "r²SCAN+rVV10 single point, 3 runs (16 atoms): from 10 s (4×4×4 k-mesh, spin-polarised, light settings) to 20 s (8×8×8 k-mesh) on 16 vCPUs (AMD EPYC), summing to 40 s.", "r²SCAN+rVV10 relaxation (16 atoms, 108 k-points, 5 steps): 17 s on 16 vCPUs (AMD EPYC).", "r²SCAN+rVV10 single point with band energies (16 atoms, 98 k-points, bands at 60 k-points): 18 s on 16 vCPUs (AMD EPYC).", "r²SCAN+rVV10 single point with density of states (16 atoms, 50 k-points, 400-point k-mesh for the density of states): 10 s on 16 vCPUs (AMD EPYC).", "r²SCAN+rVV10+SOC single point with density of states (16 atoms, 50 k-points, 400-point k-mesh for the density of states): 37 s on 16 vCPUs (AMD EPYC).", "Together these used 36 vCPU-minutes."]}}